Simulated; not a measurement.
{"step": "Ir(acac)* → Ir* + acac*", "abbreviations": {"acac": "acetylacetonate, C5H7O2"}, "face": "Ir(211)", "about": "Part of a network of reactions for the thermal atomic layer deposition of Ir on itself. The slab was cut from the crystal at rev-vdW-DF2's lattice (a = 3.859 Å), and is 8.5 Å thick, with its lowest 50% of atoms held. It has (111) terraces three atoms wide, between (100) steps. In rev-vdW-DF2's tests of this slab with Cl, CO and an adatom, a finer k-mesh than the energies' moved an energy of adsorption by up to 0.008 eV (0.4%), a wider cell (where the site was the same) by 0.009 eV (0.5%), and more held layers by 0.02 eV (1.2%), where the percentages are of those energies' mean size.", "method": "Plane-wave PAW DFT in our DFT code. rev-vdW-DF2 made the structures and vibrations, from starts that learned potentials proposed, and r²SCAN+rVV10, optB88-vdW and RPBE are single points on those structures. optB88-vdW is close kin to rev-vdW-DF2, so their agreement shows little, and RPBE has no dispersion, so it binds large fragments too weakly. A star marks what is adsorbed. Each fragment is alone in its cell on a clean face, where a film that grows is crowded and rough. Energies are electronic, with no zero-point energy unless they say so. The slab is Ir72, with its lowest 36 atoms held, in a cell of 1.09 nm² by 27.5 Å, with a dipole correction. Its k-mesh is 2×2 shifted for structures and 3×3 shifted for energies, which are extrapolated from a Gaussian smearing of 0.2 eV. Each energy had a search for lower electronic states. rev-vdW-DF2's also tested for a magnet, and the other methods have spin only where it found one. Wavenumbers are with the slab held still, so by the reduced mass the stretch of a bond to one of its atoms is too low, by up to about half where that atom is much the lighter. Reactants and products are each at their lowest found, and apart, from runs that aren't among those timed here. Atoms count as bonded within 1.22 times the sum of their covalent radii plus 0.1 Å, and hollows of different stacking aren't told apart.", "search": "The learned potential PET-MAD began 32 scans, and refined the lowest, which it also tried at 24 other places. Another learned potential climbed from 32 copies of the lowest tops. DFT tried 3 of the lowest paths, and a lower one may exist. Moves between sites and conformers are taken to be faster than the step. One calculator jumped between all these structures, which is the likely cause of any warning on its trajectory's energy.", "known_errors": ["Against 15 barriers of small molecules on Ru, Rh, Ir and NiAl, derived from measurements (three are those of functionals that match molecular beams, one of them RPBE), the mean absolute error was 0.41 eV (46% of the mean size) in rev-vdW-DF2, 0.50 (55%) in r²SCAN+rVV10, 0.35 (39%) in optB88-vdW and 0.16 (18%) in RPBE. On average rev-vdW-DF2 put the 7 from the gas 0.56 eV (77%) too low, the 5 splittings on the surface 0.29 eV (31%) too low and the 3 recombinations 0.28 eV (22%) too high. In rev-vdW-DF2, 29 differences between them of over 0.2 eV (0.87 on average) were 58% off, and 86% had the right sign. So rev-vdW-DF2 missed our pass mark (0.2 eV and 25%, with differences under 50% off and 85% right in sign). RPBE met it. Trends between faces are barely tested. No measured case had a halogen, a precursor or a large ligand, or was on Mo or a silicide.", "In all 26 whole reactions that were checked against tabulated enthalpies (of metal halides, carbonyls and RuO₄), all four methods put the way from the gaseous precursor to the film too far uphill, by a mean 1.6 to 1.9 eV a molecule (47% to 57% of the mean size). Their spread doesn't show this error, and how it's shared among the steps is unknown.", "A random 162 steps were searched again on PET-MAD alone, about three times as hard and from another seed. In rev-vdW-DF2 its top was over 0.1 eV lower (about 14% of a typical barrier) in 24, and that much higher in 11. Only 10 of the lower ones were converged saddles that lead to the products, and those were at most 0.5 eV lower.", "As a test of the program alone, VASP made r²SCAN+rVV10 single points on the same structures for 1099 steps of smaller fragments without spin. Its barriers differed from our DFT code's by a mean 0.004 eV (0.6% of their mean size), and by at most 0.03."], "outcome": "The top is a saddle that was converged on DFT's forces, with a negative curvature along its mode. DFT relaxations from its two sides gave the structures before and after it. Those could stop at 0.05 eV/Å, so either may be a shelf and no true minimum. The saddle's mode hardly changes the reacting Ir–O distance, so it's mainly another motion, such as a turn, a slide or an approach to the slab.", "top_above_the_reactants_eV": {"rev-vdW-DF2": 0.61, "r²SCAN+rVV10": 0.69, "optB88-vdW": 0.56, "RPBE": 0.55, "range": "0.14 eV, 23% of their mean size (0.13 eV without RPBE)"}, "reaction_energy_eV": {"rev-vdW-DF2": -0.15, "r²SCAN+rVV10": -0.11, "optB88-vdW": -0.15, "RPBE": -0.21, "range": "0.10 eV, 65% of their mean size (0.04 eV without RPBE)", "signs": "agree"}, "rates": {"about": "By transition-state theory, at kT/h over the highest in free energy of the top and the two sides, with no tunnelling, diffusion or count of equivalent paths. Where two fragments meet, a constant is per site, and is to be multiplied by both coverages. The adsorbate's atoms vibrate harmonically on a rigid slab, with imaginary modes and those under 50 cm⁻¹ raised to that, which understates the entropy of what is loosely bound.", "°C": [200, 300, 400], "forward": {"rev-vdW-DF2_zero_point_change_to_the_top_eV": -0.01, "rev-vdW-DF2_prefactor_over_the_top_at_300_°C_per_s": "6.7e+12", "log10_rate_constant_per_s": {"rev-vdW-DF2": [6.4, 7.6, 8.4], "r²SCAN+rVV10": [5.6, 6.9, 7.8], "optB88-vdW": [7.0, 8.0, 8.8], "RPBE": [7.0, 8.1, 8.8], "range": [1.4, 1.2, 1.0], "range_without_RPBE": [1.4, 1.1, 1.0]}}, "backward": {"rev-vdW-DF2_zero_point_change_to_the_top_eV": 0.0, "rev-vdW-DF2_prefactor_over_the_top_at_300_°C_per_s": "5.4e+12", "log10_rate_constant_per_s": {"rev-vdW-DF2": [4.6, 6.0, 7.0], "r²SCAN+rVV10": [4.2, 5.7, 6.8], "optB88-vdW": [5.2, 6.6, 7.5], "RPBE": [4.6, 6.0, 7.1], "range": [1.0, 0.9, 0.7], "range_without_RPBE": [1.0, 0.9, 0.7]}}}, "in_rev-vdW-DF2": {"apart": {"Ir(acac)*": "Ir to 5 Ir; C to 1 Ir (×2); O to 1 Ir", "Ir*": "Ir to 5 Ir", "acac*": "C to 1 Ir (×2); O to 1 Ir (×2)"}, "along_the_path": {"before": {"eV_against_the_top_on_the_structures_mesh": -0.55, "parting_Ir1–O15_Å": 2.04, "bonded": "Ir to 5 Ir; C to 1 Ir (×2); O to 1 Ir"}, "top": {"eV_against_the_top_on_the_structures_mesh": 0.0, "parting_Ir1–O15_Å": 4.06, "bonded": "Ir to 5 Ir; C to 1 Ir (×2); O to 1 Ir"}, "after": {"eV_against_the_top_on_the_structures_mesh": -0.53, "parting_Ir1–O15_Å": 4.66, "bonded": "Ir to 5 Ir; C to 1 Ir (×3); O to 1 Ir (×2)"}}, "at_the_top": {"bonds_to_the_slab_Å": {"Ir1–Ir(s)": [2.54, 2.55, 2.6, 2.6, 2.72], "C6–Ir(s)": [2.29], "O7–Ir(s)": [1.98], "C8–Ir(s)": [2.15]}, "own_bonds_Å": {"C2–C6": 1.5, "C6–O7": 1.36, "C6–C8": 1.45, "C8–C10": 1.5, "C10–C11": 1.51, "C10–O15": 1.23}, "bader_charge_e": -0.5, "bader_charges_e": {"Ir1": -0.04, "C2": 0.03, "C6": 0.5, "O7": -0.95, "C8": -0.13, "C10": 0.93, "C11": -0.01, "O15": -1.09}, "work_function_eV": {"clean": 5.53, "with_it": 5.12}, "d_band_centre_of_the_bonded_atoms_when_clean_eV": -2.05, "largest_move_of_a_slab_atom_Å": 0.1, "wavenumbers_cm-1": "59i 42 72 80 105 107 115 150 175 202 214 267 300 344 387 428 528 543 557 595 743 842 880 971 973 982 992 1124 1198 1250 1328 1337 1346 1394 1411 1423 1434 1600 2921 2941 2988 3004 3028 3054 3070", "structure_Å": "Ir1 0.00 0.00 0.74; C2 2.62 6.67 2.28; H3 2.58 6.92 3.36; H4 2.38 7.58 1.72; H5 3.64 6.36 2.02; C6 1.57 5.63 1.99; O7 0.32 6.17 1.96; C8 1.67 4.20 2.20; H9 0.72 3.69 2.38; C10 2.83 3.41 2.73; C11 4.13 4.06 3.15; H12 4.79 3.27 3.55; H13 4.63 4.55 2.31; H14 3.95 4.82 3.93; O15 2.67 2.20 2.87; Ir(s) 1.22 -0.76 -1.37; Ir(s) -0.98 1.04 -1.37; Ir(s) 1.50 1.80 -0.66; Ir(s) -2.39 -0.76 0.03; Ir(s) -0.30 -2.48 0.03; Ir(s) 1.86 4.41 0.07; Ir(s) -0.30 6.09 0.07"}}, "run_times": ["a search for a fragment's poses with the learned potential PET-MAD (87 atoms): 774 s on 16 vCPUs (AMD EPYC).", "a search for a step's saddles with the learned potential PET-MAD (87 atoms): 1,806 s on 16 vCPUs (AMD EPYC).", "rev-vdW-DF2 search for a saddle and its ends in our DFT code, with the learned potential PET-MAD choosing the steps, 2 runs (87 atoms): 976 to 1,404 s each on 16 vCPUs (Intel Xeon).", "rev-vdW-DF2 relaxation of a slab in our DFT code (72 atoms): 37 s on 16 vCPUs (AMD EPYC).", "rev-vdW-DF2 single point on a slab in our DFT code, with a search for lower electronic states, 3 runs (72 to 87 atoms): 43 to 1,330 s each on 16 vCPUs (AMD EPYC, Intel Xeon).", "r²SCAN+rVV10 single point on a slab in our DFT code, with a search for lower electronic states, 2 runs (72 to 87 atoms): 302 to 535 s each on 16 vCPUs (AMD EPYC, Intel Xeon).", "optB88-vdW single point on a slab in our DFT code, with a search for lower electronic states, 2 runs (72 to 87 atoms): 76 to 258 s each on 16 vCPUs (AMD EPYC, Intel Xeon).", "RPBE single point on a slab in our DFT code, with a search for lower electronic states, 2 runs (72 to 87 atoms): 53 to 176 s each on 16 vCPUs (AMD EPYC, Intel Xeon).", "searches for saddles and their ends with a learned potential, and not DFT (87 atoms): 30 s on one shared H100.", "rev-vdW-DF2 force constants of an adsorbate by finite differences in our DFT code, 3 runs (87 atoms): 563 to 2,011 s each on 16 vCPUs (AMD EPYC, Intel Xeon)."]}